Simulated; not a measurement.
{"title": "Diffusion of Ge through Mo₃Si, by Mo vacancies", "series": ["Ge in silicides, on a metal's site", "Guests in Mo₃Si, on the Mo site"], "method": "Plane-wave PAW DFT in our DFT code, in a neutral periodic cell of the ideal crystal, of fixed size, at 0 K, with no zero-point energy or spin–orbit coupling. The learned potential PET-MAD-S 1.6 proposed starting structures, and gives none of the values. r²SCAN relaxed them with quicker settings: a 2×2×2 k-mesh, a smearing of 0.2 eV, coarser grids, larger cores for a host's late metals, and plane waves that fade out around 390 eV. r²SCAN's energies are single points at those structures, on a 5×5×5 mesh (interpolated from a coarser one) with that cutoff at 450 eV and a search for lower electronic and magnetic states, and are extrapolated from a smearing of 0.1 eV to none. PBEsol, RPBE and optB86b-vdW gave single points on the coarse mesh, with spin only where r²SCAN has moments and with those structures stretched to each one's own lattice, and take r²SCAN's correction for the mesh.", "search": "The potential found 8 forms and tried 54 paths between them. r²SCAN then made 10 relaxations, screened the saddles that could matter by single points, and made 5 climbing-image elastic bands, from bent starts. No saddle's vibrations were calculated. The search allows one vacancy, within 4.6 Å of the guest, and at most one host atom on a wrong site, so it leaves out clusters of vacancies. This is diffusion through the perfect lattice, while in a real film grain boundaries are often much faster.", "definitions": "The migration barrier is the highest saddle of the lowest path found on which the guest can travel without end, over the defect's lowest form. The pair has to travel as a whole, so the vacancy must also get round the guest, or leave it and come back. A binding energy is positive where the two attract. The activation energies are the highest saddle over the lone guest on its site, with and without the cost of making the vacancy, and hold at low temperature while few guests are paired. But where a vacancy costs less than the binding energy, most guests on these sites are paired in equilibrium, so the one with equilibrium vacancies counts from the pair, and equals the migration barrier. Clusters aren't allowed for. A guest that prefers another sort of site has to pay that difference too. A removed host atom goes to a reservoir at either of two limits. Each is where the host meets that pure element (body-centred cubic Mo; diamond-cubic Si) or, if that comes first, where the other element's vacancies cost nothing. Each method has its own limits, which are named as in r²SCAN. These are outer bounds, which ignore antisites, the host's other compounds and any that the guest would form. A relaxation volume is by how much the defect would swell a free crystal, and directions are on the conventional cell's three axes.", "known_errors": "Against measurements, the main method's activation energies with equilibrium vacancies, taken at a pure element's chemical potential or midway between the two and not at these records' narrower limits, were 51% off on average (2.25 eV, and at worst 101% too high, for Mo in MoSi₂) for 10 cases in TiC, ZrC, NbC, NiAl, MoSi₂, TiSi₂, CoSi₂ and TiN, and 9 were too high. That misses our mark for the values. The other functionals erred alike. The cell's size and the search's limits explain a part. The rest, which wasn't tested, is probably that real samples are off stoichiometry, and diffuse by clusters of defects or along boundaries. So diffusion in a real film may be many decades faster. The barrier wasn't checked apart from the other terms. In tests, a final mesh 1.6 times as dense moved 9 barriers by 0.01 eV on average (0.4% of their size, and 0.03 eV at most), and 21 vacancies' formation energies by 0.03 eV on average (1.4% of their size, and 0.13 eV at most). Cells of twice the size moved 14 barriers by 0.09 eV on average (3.0% of their size, and 0.39 eV at most), and 12 vacancies' formation energies by 0.07 eV on average (2.3% of their size, and 0.29 eV at most). VASP in our DFT code's place moved 7 barriers by 0.01 eV on average (0.3% of their size, and 0.02 eV at most), and 4 vacancies' formation energies by 0.01 eV on average (0.3% of their size, and 0.02 eV at most). The search can miss a lower path or form. Of 53 routes that a test searched again, twice as hard and with other potentials, 4 ended with a saddle or a resting form over 0.1 eV lower, and 2 with one that much higher, by up to 23% of the barrier. Binding energies are less sure in proportion. The denser mesh moved 7 of them by 0.03 eV on average (9% of their size, and 0.06 eV at most), and the larger cells moved 10 by 0.04 eV (10%, and 0.14 eV at most).", "doubts": ["Some of these results are doubtful; see the notes after them."], "host": {"name": "Mo₃Si", "structure": "Cr₃Si type (A15)", "space_group": "Pm-3n (223)", "r²SCAN lattice constants, Å": [4.884, 4.884, 4.884], "r²SCAN bulk modulus, GPa": 264, "supercell": "128 sites, at least 13.81 Å from their images", "formation energy, eV per atom": {"r²SCAN": -0.33, "PBEsol": -0.37, "RPBE": -0.31, "optB86b-vdW": -0.31}, "r²SCAN mean Bader charges, e": {"Mo": 0.21, "Si": -0.62}, "r²SCAN chemical potentials, in eV from the pure elements'": {"Mo-rich": {"Mo": 0.0, "Si": -1.32}, "Si-rich": {"Mo": -0.44, "Si": 0.0}}}, "values": {"migration barrier, eV": {"r²SCAN": 2.19, "PBEsol": 2.24, "RPBE": 2.05, "optB86b-vdW": 2.13}, "vacancy's formation energy, eV": {"against pure Mo": {"r²SCAN": 2.22, "PBEsol": 2.33, "RPBE": 2.03, "optB86b-vdW": 2.16}, "Mo-rich": {"r²SCAN": 2.22, "PBEsol": 2.33, "RPBE": 2.03, "optB86b-vdW": 2.16}, "Si-rich": {"r²SCAN": 1.78, "PBEsol": 1.83, "RPBE": 1.62, "optB86b-vdW": 1.75}}, "activation energy with equilibrium vacancies, eV": {"Mo-rich": {"r²SCAN": 3.84, "PBEsol": 3.97, "RPBE": 3.54, "optB86b-vdW": 3.69}, "Si-rich": {"r²SCAN": 3.4, "PBEsol": 3.48, "RPBE": 3.13, "optB86b-vdW": 3.29}}, "binding energy of the lowest pair, eV": {"r²SCAN": 0.56, "PBEsol": 0.6, "RPBE": 0.54, "optB86b-vdW": 0.6}, "activation energy at a fixed concentration of vacancies, eV": {"r²SCAN": 1.62, "PBEsol": 1.65, "RPBE": 1.51, "optB86b-vdW": 1.53}, "r²SCAN binding energy of a pair 4.57 Å apart, partly with the quicker settings, eV": 0.04, "the path's highest hop that moves the guest": {"in which": "the guest moves 2.52 Å", "its top over the lowest pair, eV": {"r²SCAN": 0.68, "PBEsol": 0.8, "RPBE": 0.7, "optB86b-vdW": 0.73}}, "directions": "That barrier is for travel in all three dimensions.", "agreement": "r²SCAN, PBEsol, RPBE and optB86b-vdW put the migration barrier from 2.05 to 2.24 eV, a spread of 9% of r²SCAN's value."}, "rates": {"about": "Each is log₁₀ of a rate in s⁻¹, as ν exp(−E/kT) with that functional's energy. ν is 3.2 THz, the frequency in a sine-shaped well of the limiting hop's r²SCAN height, length and mass. That leaves out the entropy and the number of equivalent hops, which can add two or more decades, and an error of 0.1 eV is 0.75 decades at 400 °C.", "one pair's passages over the highest saddle": {"100 °C": {"r²SCAN": -17.0, "PBEsol": -17.8, "RPBE": -15.2, "optB86b-vdW": -16.3}, "400 °C": {"r²SCAN": -3.9, "PBEsol": -4.3, "RPBE": -2.9, "optB86b-vdW": -3.5}, "800 °C": {"r²SCAN": 2.2, "PBEsol": 2.0, "RPBE": 2.9, "optB86b-vdW": 2.5}}}, "the lowest form, in r²SCAN": {"form": "The guest is on a site of Mo, 0.4 Å from its centre. Empty site: Mo (2.0 Å from the guest).", "guest's nearest atoms' distances, Å": {"Mo": [2.65, 2.84, 2.84, 2.84, 2.84, 3.17, 3.17, 3.17, 3.17], "Si": [2.66, 2.66, 2.93, 2.93]}, "guest's Bader charge, e": -0.13, "guest's Bader volume, Å³": 16.8, "guest's moment, μB": 0.0, "relaxation volume, Å³": -4.8, "atoms around the guest (x y z from it, Å)": "Mo 2.65 0.00 0.00; Si -0.87 0.00 2.51; Si -0.87 0.00 -2.51; Mo -0.82 -2.43 1.23; Mo -0.82 -2.43 -1.23; Mo -0.82 2.43 -1.23; Mo -0.82 2.43 1.22; Si 1.61 -2.45 0.00; Si 1.61 2.45 0.00; Mo 1.60 -1.23 2.45; Mo 1.60 -1.23 -2.45; Mo 1.60 1.23 2.45; Mo 1.60 1.23 -2.45"}, "the highest saddle, in r²SCAN": {"on a hop in which": "an atom of Mo moves 3.06 Å", "that atom's nearest atoms' distances, Å": {"Si": [2.42, 2.42], "Mo": [2.55, 2.56, 2.92, 2.94, 3.12], "Ge": [2.56]}, "guest's nearest atoms' distances, Å": {"Mo": [2.44, 2.44, 2.56, 2.64, 2.64, 2.94, 2.97, 3.07, 3.11], "Si": [2.55, 2.56]}, "guest's Bader charge, e": -0.44, "guest's Bader volume, Å³": 14.2, "guest's moment, μB": 0.0, "relaxation volume, Å³": -2.6, "atoms around the guest (x y z from it, Å)": "Mo 2.38 0.36 0.38; Mo -2.38 0.36 0.39; Si -1.27 0.35 -2.19; Mo 0.02 1.80 1.83; Si 1.27 -2.20 0.37; Mo 1.23 -0.92 -2.14; Mo -1.23 -2.16 -0.90; Mo 1.25 1.54 -2.17; Mo -1.24 -2.19 1.57; Mo -1.20 2.75 -0.67; Mo 1.21 -0.70 2.77; Si 1.38 2.89 0.15; Si -1.37 0.13 2.91"}, "path": {"about": "Energies here are r²SCAN's with the quicker settings, over form A, which is the lowest with the final ones. These hops can be repeated without end, and each round advances the guest by 2.82 Å along [1 -1 1] on average.", "forms": {"A": {"energy, eV": 0.0, "form": "The guest is on a site of Mo, 0.4 Å from its centre. Empty site: Mo (2.0 Å from the guest)."}, "B": {"energy, eV": 0.34, "form": "The guest is on a site of Mo, 0.28 Å from its centre. Empty site: Mo (2.8 Å from the guest)."}}, "hops": [{"from": "B", "to": "B", "in which": "an atom of Mo moves 2.16 Å", "top, eV": 1.61}, {"from": "B", "to": "B", "in which": "the guest moves 2.52 Å", "top, eV": 0.71}, {"from": "B", "to": "B", "in which": "an atom of Mo moves 2.16 Å", "top, eV": 1.61}, {"from": "B", "to": "B", "in which": "an atom of Mo moves 3.06 Å", "top, eV": 2.2}]}, "notes_on_the_results": {"doubts": ["A host atom's hop limits the path, and atoms can take wrong sites well under its top. Cycles with two host atoms on wrong sites weren't tried, so the barrier is an upper bound."]}, "run_times": ["r²SCAN relaxation of the perfect supercell, in our DFT code (128 atoms): 153 s on 16 vCPUs (Intel Xeon).", "r²SCAN single points at the full cutoff, on the fine mesh with a search for lower electronic states, and on the coarse mesh, in our DFT code, 6 runs (127 to 128 atoms): 41 to 58 s each on one H100.", "single points in PBEsol, RPBE, optB86b-vdW, in our DFT code, 4 runs (127 to 128 atoms): 11 to 30 s each on one H100.", "relaxations of a reference crystal or molecule in each functional, in our DFT code, 8 runs (1 to 8 atoms): 5 to 21 s each on 8 vCPUs (AMD EPYC).", "a search for forms and paths with the learned potential PET-MAD-S 1.6, which only proposes structures (127 atoms): 958 s on 8 vCPUs (AMD EPYC).", "a stretch of the search for the lowest path, which is many r²SCAN relaxations and elastic bands, in our DFT code (127 atoms): 166 s on one H100.", "a search for single sites' forms with the learned potential PET-MAD-S 1.6, which only proposes structures, 2 runs (127 to 128 atoms): 164 to 691 s each on 4 vCPUs (AMD EPYC).", "r²SCAN relaxations of one site, in our DFT code, 2 runs (127 to 128 atoms): 131 to 157 s each on 8 vCPUs (AMD EPYC, AMD EPYC 9755)."]}